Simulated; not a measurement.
{"formula": "CoMnS2", "space_group": "P-4m2", "property": "piezoelectric response", "method": {"name": "r²SCAN+U+rVV10 (U = 2.3 eV on Co and 1.7 eV on Mn), from the Berry phases and stresses of strained cells, the Born charges and the vibrations at Γ, at 0 K, with those charges from Berry phases, and with the electronic permittivity in HSE06, in its magnetic order", "program": "dft", "known_error": "In our tests of r²SCAN on three crystals like wurtzite, d₃₃ was 2 to 20% from the measured one, and a soft crystal's coefficients, or those whose electrons' and atoms' parts largely cancel, can be much further off; none of those tests was on a magnet or was in r²SCAN+U+rVV10."}, "notes": ["Perturbation theory here doesn't take r²SCAN with spin, so the electronic permittivity, on which k² and g rest in part, is HSE06's. In our tests HSE06's electronic permittivity was 5% below the measured one in MnO, and 7 to 25% below PBEsol+U's in four oxides.", "The coefficients are the independent ones of one domain, in Voigt's notation, with x along a and y in the plane of a and b. e is for a held strain, and d for a free crystal. Both change sign in the inverted crystal.", "HSE06, or a U, can also open a gap in a crystal that is really a metal, and an insulator's response then doesn't apply to it.", "The remaining notes are on the crystal's structure and ground state.", "Without a U, r²SCAN+rVV10 can turn an insulating sulfide or selenide with moments into a metal, as r²SCAN did GaV₄S₈ in our tests, though most such metals had no gap in HSE06 either.", "r²SCAN+rVV10 can give a metal moments that are too large, or that the real one lacks, and can choose the wrong order."], "caution": "The crystal's structure or ground state is in some doubt; see the notes after the results.", "structure": {"cell": {"a": 3.972, "c": 4.786}, "sites": [["Co", "1a", 0, 0, 0], ["Mn", "1b", 0.5, 0.5, 0], ["S", "2g", 0, 0.5, 0.2565]], "relaxed_in": "r²SCAN+rVV10", "starting_structure": "a calculated one from the Alexandria database"}, "values": {"largest_longitudinal_e_C_per_m2": 0.27, "largest_longitudinal_d_pC_per_N": 15.9, "largest_shear_d_pC_per_N": 62.1, "size_of_hydrostatic_d_pC_per_N": 0.0, "largest_longitudinal_g_mV_m_per_N": 164, "largest_thickness_coupling_k2_percent": 1.5, "largest_shear_thickness_coupling_k2_percent": 5.9, "largest_clamped_film_e31f_C_per_m2": 0.46, "largest_harvesting_figure_GPa": 2.8, "e_C_per_m2": {"e15": 0.21, "e31": 0.29}, "d_pC_per_N": {"d15": 10.4, "d31": 31.0}, "elastic_constants_GPa": {"C11": 68.4, "C12": 59.2, "C13": 24.3, "C33": 22.9, "C44": 20.4, "C66": 46.9}}, "ground_state": {"method": "r²SCAN+rVV10", "program": "dft", "energy_above_hull_meV_per_atom": 160, "magnetic_order": "ferrimagnetic"}, "notes_on_the_results": {"notes": ["In r²SCAN+rVV10 the gap is under 0.3 eV, so the crystal was relaxed again in r²SCAN+U+rVV10, with a U of 2.3 eV on Co and 1.7 eV on Mn. These results are for that crystal, and the structure that is given is the one from which it began. The new cell is 3.0% larger, and its gap on the k-mesh is 1.22 eV.", "The longitudinal e is largest in size along (x, y, z) = (0.82, 0.00, 0.58), at +0.27 C/m². Of that, +0.17 comes from the electrons with the atoms held, and +0.10 from the atoms' shifts, to which the vibration at 319 cm⁻¹ (69% S and 31% Mn, by kinetic energy) gives +0.30.", "A plate's most nearly longitudinal thickness vibration has a coupling k² of up to 1.5%, with the plate's normal along (x, y, z) = (0.67, 0.00, 0.75). Along it, the static permittivity with the cell held is 8.8, and the stiffness against stretching is 53 GPa. A shear thickness vibration's k² is up to 5.9%, with the normal along (x, y, z) = (0.54, 0.54, 0.64). Its motion is along (x, y, z) = (0.71, −0.71, 0.00), with an e of 0.25 C/m² in size and a stiffness at zero field of 11.1 GPa. The static permittivity along that normal is 9.8.", "In a film that its substrate holds in the plane, the transverse coefficient e₃₁,f, which is the charge on its faces for a stretch in the plane, is up to 0.46 C/m² in size, with the film's normal along (x, y, z) = (0.63, 0.00, 0.77). With that normal, e₃₁,f is −0.46 C/m² for a stretch along (x, y, z) = (0.00, 1.00, 0.00), against −0.12 for one across that. Of the −0.46, −0.12 comes from the electrons with the atoms held, and −0.34 from the atoms' shifts, to which the vibration at 284 cm⁻¹ (64% S, 19% Co and 17% Mn, by kinetic energy) gives −0.18. The harvesting figure e₃₁,f²/ε is up to 2.8 GPa, with the normal along (x, y, z) = (0.59, 0.00, 0.80), where the film's relative permittivity is 8.4.", "In size, the largest longitudinal d is 15.9 pC/N, along (x, y, z) = (0.82, 0.00, 0.58). The largest voltage coefficient g of a plate with electrodes on its faces, which is d over the free crystal's permittivity, both along its normal, is 164 mV m/N, along (x, y, z) = (0.77, 0.00, 0.64). The largest shear coefficient of any cut is 62.1 pC/N in size, with the field along c, and the shear in the plane normal to the field. The crystal isn't polar, so an equal pressure on all sides gives no polarisation.", "In r²SCAN+U+rVV10 the crystal relaxed again to a c axis 8% shorter than the given structure's. So the given structure's own values may differ.", "The crystal has no gap in r²SCAN+rVV10, and a separate run found one of 1.29 eV in HSE06.", "For comparison, the crystal was relaxed again and calculated wholly in PBEsol, with a U of 3.32 eV on Co and 3.9 eV on Mn, without dispersion forces. Against the new cell's, its volume there is 0.7% larger. Its gap on the k-mesh is then 0.81 eV. That gives a largest longitudinal e of 0.25 C/m² and d of 10.2 pC/N. That relaxation, and any run in PBEsol with phonons or Berry phases, count in this record's times, but not in its values.", "The remaining notes are on the crystal's structure and ground state.", "The crystal's relaxation moved far from the starting structure.", "Learned potentials relaxed some other structures of this formula and put them higher, and DFT didn't calculate them, so one may still be lower."]}, "run_times": {"this_property": ["r²SCAN+U+rVV10 single point, 4 runs (4 atoms, spin-polarised): from 8 s to 9 s (both of those: 5×5×5 k-mesh, light settings) on 4 vCPUs (AMD EPYC), summing to 35 s.", "r²SCAN+U+rVV10 search for the lowest filling of the orbitals, 2 runs (4 atoms, 32 k-points, spin-polarised, light settings): 9 to 16 s each on 4 vCPUs (AMD EPYC).", "r²SCAN+U+rVV10 relaxation, 2 runs (4 atoms, 250 k-points, spin-polarised): 15 s (2 steps) and 30 s (8 steps) on 4 vCPUs (AMD EPYC).", "r²SCAN+U+rVV10 relaxation (4 atoms, 490 k-points, spin-polarised, 2 steps): 10 s on 16 vCPUs (AMD EPYC).", "r²SCAN+U+rVV10 single point with band energies, 2 runs (4 atoms, 490 k-points, spin-polarised): 14 s (bands at 20 k-points) and 22 s (bands at 91 k-points) on 4 vCPUs (AMD EPYC).", "r²SCAN+U+rVV10 finite-difference Γ-point phonons with their ground state (4 atoms, 192 k-points, spin-polarised): 41 s on 16 vCPUs (AMD EPYC).", "r²SCAN+U+rVV10 single point with Berry-phase polarisation, 13 runs (4 atoms, spin-polarised): from 8 s (7×7×7 k-mesh) to 43 s (8×8×8 k-mesh) on 4 vCPUs (AMD EPYC), summing to 4.5 min.", "HSE06 single point (4 atoms, 54 k-points, spin-polarised): 28 s on 16 vCPUs (AMD EPYC).", "HSE06 DFPT permittivity and Born charges with their ground state (4 atoms, 54 k-points, further k-points of its own for the field's response, spin-polarised): 90 s on 16 vCPUs (AMD EPYC).", "PBEsol+U single point, 5 runs (4 atoms, spin-polarised): from 4 s (108 k-points) to 8 s (512 k-points) on 4 vCPUs (AMD EPYC), summing to 31 s.", "PBEsol+U search for the lowest filling of the orbitals, 2 runs (4 atoms, 32 k-points, spin-polarised, light settings): 3 to 9 s each on 4 vCPUs (AMD EPYC).", "PBEsol+U relaxation, 2 runs (4 atoms, spin-polarised): 16 s (490 k-points, 2 steps) and 22 s (250 k-points, 8 steps) on 4 vCPUs (AMD EPYC).", "PBEsol+U single point with band energies, 3 runs (4 atoms, 490 k-points, spin-polarised): from 10 s (bands at 21 k-points) to 14 s (bands at 157 k-points) on 4 vCPUs (AMD EPYC), summing to 34 s.", "PBEsol+U DFPT Γ-point phonons, permittivity and Born charges with their ground state (4 atoms, 288 k-points, further k-points of its own for the field's response, spin-polarised): 86 s on 4 vCPUs (AMD EPYC).", "PBEsol+U single point with Berry-phase polarisation, 5 runs (4 atoms, 448 k-points, spin-polarised): 7 to 19 s each on 4 vCPUs (AMD EPYC), summing to 69 s.", "Together these used 90 vCPU-minutes."]}}